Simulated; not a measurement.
{"formula": "MnFe5Pt6", "space_group": "Cmmm", "property": "relaxed structure and formation energy", "method": {"name": "r²SCAN", "program": "our DFT code", "known_error": "On magnetic metals in our tests, it missed measured formation enthalpies by 0.08 eV per atom and volumes by 2% on average. Its competing phases and elements may have used any of our builds. Put on one zero, their energies agreed within 0.13 meV per atom in nine of ten, but about one magnetic run in fifty ended in another state."}, "notes": ["A learned potential took the relaxation's first steps, and DFT finished it. No distortion of lower symmetry was looked for, except any that an order of spins or orbitals brings, so the crystal may be unstable against one.", "The values with spin–orbit coupling rest on a further run, with no atom moved and the spins started along c. All the others leave it out. In our tests on six compounds, our DFT code and VASP differed by 0.01 eV per atom on average in the coupling's effect on the formation energy.", "The hull is built from a list of measured and predicted phases of these elements, in the same method. Most of those were relaxed by a learned potential and then loosely by DFT, which in a few left the potential's cell as it was.", "In our tests the cohesive energies of 22 transition metals missed by 0.4 eV per atom on average, and a compound carries its elements' errors in proportion.", "The states at the Fermi level are averaged over about 0.1 eV.", "A label such as Fe1 counts that element's sites, in the structure's order.", "The formation energy is relative to antiferromagnetic δ-Mn (lower in r²SCAN than its usual form), ferromagnetic bcc Fe and fcc Pt.", "Our list of phases has no other structure of this formula, so none was compared.", "r²SCAN puts the magnetic metals Cr, Fe and Co too low in energy beside many of their compounds, so one that has been made can seem unstable, most of all where that element is among its competing phases. In our tests, the formation energies of CoSb, Co₂P, Zr₂Co, HfCo₂, FeGe, FeSi and Cr₃Si lay about 0.1 to 0.2 eV per atom above measured ones, but those of Pt's alloys with Cr or Fe (CrPt₃, FePt, FePt₃ and Fe₃Pt) lay about as far below.", "r²SCAN can give a metal moments that are too large, or that the real one lacks, and can choose the wrong order."], "caution": "Some of these results are doubtful; see the notes after them.", "values": {"formation_energy_eV_per_atom": -0.39, "energy_above_hull_meV_per_atom": 21, "cohesive_energy_eV_per_atom": 5.44, "band_gap_eV": 0.0, "states_at_fermi_level_per_eV_per_atom": 0.5, "unenhanced_sommerfeld_coefficient_mJ_per_K2_per_mol_of_atoms": 1.18, "density_g_per_cm3": 14.83, "volume_Å3_per_atom": 14.04, "magnetic_order": "antiferromagnetic", "kind_of_order_is_decided_in_this_method": true, "net_moment_μB_per_formula_unit": 0.0, "formation_energy_with_spin_orbit_eV_per_atom": -0.374, "band_gap_with_spin_orbit_eV": 0.0, "states_at_fermi_level_with_spin_orbit_per_eV_per_atom": 0.5, "dimensions_of_bonding": 3, "is_polar": false, "nearest_neighbours_Å": {"Fe–Pt": 2.64, "Mn–Pt": 2.68}, "neighbours": {"Mn": "8 Pt (4 at 2.68 and 4 at 2.69 Å) and 4 Fe at 2.83 Å [cuboctahedron]", "Fe1": "8 Pt (4 at 2.66 and 4 at 2.67 Å) and 4 Fe at 2.77 Å [cuboctahedron]", "Fe2": "8 Pt (2 at 2.64, 4 at 2.69 and 2 at 2.74 Å), 2 Fe at 2.68 Å and 2 Mn at 2.83 Å [cuboctahedron]", "Fe3": "8 Pt (4 at 2.66 and 4 at 2.67 Å) and 4 Fe (2 at 2.77 and 2 at 2.79 Å) [cuboctahedron]", "Pt1": "6 Fe (4 at 2.67 and 2 at 2.74 Å), 2 Mn at 2.68 Å and 4 Pt at 2.78 Å [cuboctahedron]", "Pt2": "7 Fe at 2.64 to 2.69 Å, 1 Mn at 2.69 Å and 4 Pt (2 at 2.77 and 2 at 2.78 Å) [cuboctahedron]"}, "shortest_distances_of_other_pairs_Å": {"Mn–Mn": 3.93}, "lowest_mixture_of_other_formulas": [{"formula": "FePt", "space_group": "P4/mmm", "share_of_atoms": 0.833, "formation_energy_eV_per_atom": -0.341, "structure_is_from": "the Materials Project"}, {"formula": "MnPt", "space_group": "P4/mmm", "share_of_atoms": 0.167, "formation_energy_eV_per_atom": -0.76, "structure_is_from": "the Materials Project"}], "energy_above_that_mixture_meV_per_atom": 21}, "structure": {"cell": {"a": 3.926, "b": 11.77, "c": 7.29}, "sites": [["Mn", "2a", 0, 0, 0], ["Fe", "2d", 0, 0, 0.5], ["Fe", "4i", 0, 0.3273, 0], ["Fe", "4j", 0, 0.334, 0.5], ["Pt", "4l", 0, 0.5, 0.251], ["Pt", "8n", 0, 0.1668, 0.2531]], "relaxed_in": "r²SCAN", "before_relaxation": {"source": "a calculated one from the Alexandria database", "space_group": "Cmmm", "cell": {"a": 3.902, "b": 11.667, "c": 7.489}, "sites": [["Mn", "2a", 0, 0, 0], ["Fe", "2d", 0, 0, 0.5], ["Fe", "4i", 0, 0.3258, 0], ["Fe", "4j", 0, 0.3349, 0.5], ["Pt", "4l", 0, 0.5, 0.2487], ["Pt", "8n", 0, 0.167, 0.2539]]}}, "notes_on_the_results": {"notes": ["In its magnetic order, a distortion strains the crystal by up to 0.9% and shifts atoms by up to 0.07 Å, which is averaged out in the structure that is given."]}, "run_times": {"relaxation_and_ground_state": ["The learned potential PET-OMat, first guess at the structure, which DFT may not use (12 atoms): 7 s on 4 vCPUs (Intel Xeon).", "Our DFT code, r²SCAN single point (12 atoms, 48 k-points, spin-polarised): 37 s on 4 vCPUs (Intel Xeon).", "Our DFT code, r²SCAN single point, 52 runs (spin-polarised): from 8 s (12 atoms, 300 k-points, light settings) to 2.0 min (24 atoms, 150 k-points, light settings) on 16 vCPUs, summing to 31 min.", "Our DFT code, r²SCAN relaxation, 6 runs (spin-polarised): from 27 s (12 atoms, 240 k-points, 6 steps) to 5.6 min (24 atoms, 120 k-points, 13 steps) on 16 vCPUs (Intel Xeon), summing to 13 min.", "Our DFT code, r²SCAN single point (24 atoms, 150 k-points, spin-polarised, light settings): 96 s on 16 vCPUs (Intel Xeon).", "Our DFT code, r²SCAN single point with band energies (24 atoms, 280 k-points, bands at 176 k-points, spin-polarised): 4.0 min on 16 vCPUs (Intel Xeon).", "Our DFT code, r²SCAN single point with density of states (24 atoms, 60 k-points, 480-point k-mesh for the density of states, spin-polarised): 1.9 min on 16 vCPUs (Intel Xeon).", "Our DFT code, r²SCAN+SOC single point with density of states (24 atoms, 60 k-points, 480-point k-mesh for the density of states): 7.7 min on 16 vCPUs (Intel Xeon).", "Together these used 16 vCPU-hours."]}}